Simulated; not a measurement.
{"formula": "EuWF6", "space_group": "C2/m", "property": "orbital make-up of the electronic states", "method": {"name": "r²SCAN+U (U = 3 eV on W), with Löwdin's projections of the states", "program": "our DFT code", "known_error": "In our tests on eleven compounds of Cr to Ni, VASP's U, which acts on other orbitals than our DFT code's, gave the d states 1 to 9 points more of the valence edge, in one made the lowest empty state another band's, and moved the d states' centre up by up to 0.4 eV and the anion's p down by up to 0.6 in the five where those were compared, while another choice of orbitals often changes a share by 10 to 60% of itself."}, "notes": ["Our DFT code projects the states on free atoms' orbitals, made orthogonal by Löwdin's method, and our own script averages over energy, so counts and shares are approximate.", "A shell's centre is the mean energy of the middle 80% of its filled states, over all its element's atoms, and its marks are the means around their 10% and 90% points. Its count includes its share of the bonds, so a formally empty shell has one too.", "What a shell has below the lowest energy that is counted, as in the 2s bands of N, O and F, is left out, so its count can be short.", "Energies are from the Fermi level, and states are counted down to −12 eV. A shell may have gaps between its marks, so its centre is a mean and needn't be a level. Weight in a distant band can pull a mark far out, and the centre too.", "The U lowers the filled states of the shell that it acts on and raises the empty ones, so these figures depend on its size.", "Densities of states are of both spins, and are converged to about 5%, except beside narrow peaks and in dips. Those at the Fermi level are averaged over about 0.1 eV, so beside a steep edge they take in its tail.", "The rest of the states lies in shells that aren't named, such as most elements' outer s, or in no orbital, as between the atoms. Most metals' empty p shells aren't projected on, so their neighbours' counts and shares take in part of that weight.", "The d shell of Eu is wide enough to take in part of the neighbours' states, so its weight in the filled states and at the Fermi level can be too high.", "These states are calculated without spin–orbit coupling, which would split Eu 4f and W 5d.", "The remaining notes are on the crystal's structure and ground state.", "r²SCAN can make the volume of a compound of divalent Eu 5% too small.", "The magnetic orders were compared without spin–orbit coupling, which is strong on W, and can change which is lowest.", "r²SCAN+U can choose the wrong magnetic order, or give one to a crystal that really has none.", "With a U, an order of the d orbitals can distort a crystal far more than it really does."], "caution": "The crystal's structure or ground state is in some doubt; see the notes after the results.", "values": {"filled_shells": {"Eu 5d": {"electrons_per_atom": 0.7, "centre_eV": -6.75, "lower_mark_eV": -8.3, "upper_mark_eV": -4.5}, "Eu 4f": {"electrons_per_atom": 6.6, "centre_eV": -0.51, "lower_mark_eV": -0.7, "upper_mark_eV": -0.2}, "W 5d": {"electrons_per_atom": 3.5, "centre_eV": -4.61, "lower_mark_eV": -8.1, "upper_mark_eV": -0.9}, "F 2p": {"electrons_per_atom": 5.6, "centre_eV": -6.43, "lower_mark_eV": -8.0, "upper_mark_eV": -5.5}}, "states_at_the_fermi_level_per_eV_per_atom": 0.78, "mean_states_per_eV_per_atom_in_ranges_from_the_fermi_level": {"−1.5 to 0 eV": 0.72, "−0.3 to 0 eV": 0.39, "0 to 0.3 eV": 0.45, "0 to 1.5 eV": 0.089}, "shares_at_the_fermi_level_percent": {"Eu 4f": 64, "W 5d": 26, "F 2p": 8, "Eu 5d": 1, "the rest": 1}, "states_at_the_fermi_level_per_eV_per_atom_of_its_element": {"Eu 5d": 0.051, "Eu 4f": 3.99, "W 5d": 1.64, "F 2p": 0.078}}, "structure": {"cell": {"a": 10.576, "b": 6.114, "c": 6.11, "beta": 125.19}, "sites": [["Eu", "2a", 0, 0, 0], ["W", "2d", 0, 0.5, 0.5], ["F", "4i", 0.2662, 0, 0.3126], ["F", "8j", 0.0243, 0.2691, 0.7521]], "relaxed_in": "r²SCAN+U (U = 3 eV on W)", "starting_structure": "a calculated one, made by putting other elements into a structure from the Materials Project or the Crystallography Open Database and relaxing it with the learned potential PET-OMat"}, "ground_state": {"method": "r²SCAN+U", "program": "our DFT code", "energy_above_hull_meV_per_atom": 46, "magnetic_order": "antiferromagnetic"}, "notes_on_the_results": {"notes": ["Within 1.5 eV of the Fermi level the density of states, per eV and atom and averaged over about 0.1 eV, is highest (1.82) at −0.40 eV. It stays above half of that from −0.78 to −0.28 eV. Within 1.5 eV of the Fermi level it is lowest (0.000) at +1.40 eV.", "The remaining notes are on the crystal's structure and ground state.", "The crystal's relaxation began in space group Fm-3m with 8 atoms in the primitive cell, and didn't keep that symmetry.", "The electrons with a U may settle in several states, and this is the lowest that a search found in this cell.", "r²SCAN puts europium's filled 4f states too high, which often closes a gap. In that functional the crystal's electrons nearly fill whole bands, so the real one may well be a semiconductor."]}, "run_times": {"this_property": ["Our DFT code, r²SCAN+U single point with density of states (16 atoms, 144 k-points, 968-point k-mesh for the density of states, spin-polarised): 4.2 min on 16 vCPUs (Intel Xeon)."]}}